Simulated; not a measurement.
{"material": "amorphous C₆₉H₃₁ at 1.988 g/cm³", "nominal_atomic_percent": {"C": 69.0, "H": 31.0}, "how_its_cells_were_made": "Learned potentials (NEPs) cooled 6 melts of about 129 atoms (starting temperature 4000 K) at 35 K/ps, at the stated density. Of several coolings of each, the amorphous one of lowest energy was annealed by the learned potential PET-MAD. The amorphous ones were 6 from NEP89. VASP, in r²SCAN+rVV10 without spin, then relaxed each glass's atoms at 0 K. Springs hindered gas molecules from forming while it was hot. The density is an input. So fast a quench leaves far more dangling bonds than a real film has, and the composition may really crystallise or unmix.", "cell": "Number 2 of 6. One cell's values scatter about the glass's.", "atoms_in_the_cell": {"C": 89, "H": 40}, "structure": {"method": "A learned potential's quench, last relaxed in r²SCAN+rVV10 by our DFT code.", "cubic_cell_side_angstrom": 9.749, "positions_angstrom": {"C": [[4.86, 1.17, 9.05], [6.68, 4.75, 0.82], [5.42, 6.66, 0.12], [3.94, 3.27, 3.62], [0.8, 7.22, 2.99], [3.24, 5.55, 1.78], [6.91, 9.05, 5.61], [0.94, 5.0, 7.54], [8.13, 9.3, 3.54], [0.37, 1.88, 6.76], [1.89, 4.38, 8.42], [7.95, 3.91, 7.38], [7.31, 8.36, 4.44], [0.25, 4.07, 2.51], [0.42, 3.22, 4.78], [1.68, 8.08, 2.18], [7.94, 0.82, 4.3], [8.91, 9.49, 1.0], [1.1, 2.81, 0.59], [9.71, 1.57, 2.21], [1.81, 1.53, 6.59], [7.72, 2.56, 1.13], [7.98, 2.52, 9.54], [1.66, 8.21, 0.73], [4.24, 1.88, 3.92], [6.33, 6.23, 5.09], [2.82, 8.53, 2.88], [6.59, 9.58, 8.09], [3.87, 9.14, 2.21], [6.34, 4.89, 5.47], [3.46, 1.08, 4.68], [0.12, 8.94, 6.12], [2.14, 7.75, 7.66], [8.12, 6.12, 9.12], [3.9, 9.16, 0.85], [5.78, 1.07, 8.0], [3.13, 4.21, 7.91], [1.77, 2.86, 4.59], [9.56, 4.04, 3.86], [7.85, 7.42, 9.68], [9.47, 2.67, 5.9], [2.05, 6.98, 6.39], [8.43, 4.8, 4.18], [9.53, 8.29, 7.22], [2.87, 8.56, 0.09], [6.48, 7.72, 0.05], [0.13, 5.24, 1.79], [7.54, 4.94, 9.44], [7.7, 1.9, 3.56], [3.85, 9.44, 5.07], [4.62, 5.1, 1.95], [9.3, 6.46, 2.53], [1.23, 6.78, 4.19], [8.92, 8.32, 0.2], [6.01, 2.08, 7.12], [7.33, 0.69, 5.56], [4.2, 3.31, 8.18], [4.11, 2.33, 9.18], [5.39, 4.46, 6.4], [0.99, 5.98, 6.64], [2.21, 7.34, 5.06], [0.56, 8.07, 9.54], [0.68, 5.19, 0.52], [0.16, 0.69, 1.04], [7.44, 4.03, 4.97], [0.57, 2.87, 1.86], [8.3, 6.07, 3.65], [6.82, 2.97, 3.98], [5.23, 3.28, 7.17], [7.87, 0.08, 2.05], [5.61, 5.57, 1.09], [8.02, 3.08, 6.13], [8.15, 1.6, 2.2], [1.27, 4.05, 9.7], [3.17, 8.23, 4.34], [1.2, 1.34, 0.17], [3.12, 8.2, 8.47], [4.9, 4.05, 2.85], [4.97, 9.72, 0.05], [6.21, 3.55, 2.8], [0.81, 7.98, 8.19], [2.12, 1.52, 5.1], [6.06, 8.99, 9.37], [6.34, 8.57, 6.92], [6.93, 3.64, 1.62], [7.13, 1.86, 6.27], [2.69, 3.71, 4.0], [7.85, 3.7, 8.72], [7.29, 6.91, 4.3]], "H": [[2.6, 4.68, 1.81], [5.14, 1.45, 3.5], [4.15, 8.16, 8.17], [3.18, 4.65, 6.93], [6.74, 7.58, 7.18], [1.41, 0.81, 4.64], [5.35, 6.21, 8.85], [9.57, 1.49, 7.61], [2.44, 2.27, 7.08], [7.66, 0.06, 8.09], [6.85, 9.63, 1.75], [2.91, 6.19, 2.58], [8.37, 1.62, 9.09], [4.91, 9.36, 4.92], [0.65, 5.98, 4.6], [8.92, 6.09, 8.39], [9.16, 8.91, 3.55], [0.29, 1.12, 3.15], [5.52, 6.83, 5.48], [4.73, 9.48, 2.75], [3.41, 2.47, 0.24], [0.77, 6.08, 9.7], [1.14, 9.18, 5.94], [2.39, 4.74, 3.86], [7.83, 4.96, 7.13], [4.03, 7.54, 4.2], [0.04, 6.14, 6.14], [8.51, 8.03, 7.42], [2.19, 0.97, 0.44], [3.07, 6.05, 0.84], [2.05, 0.57, 7.06], [3.66, 9.33, 6.14], [8.75, 7.07, 1.82], [9.73, 4.53, 7.63], [6.09, 2.53, 4.66], [4.73, 5.27, 6.67], [4.47, 7.14, 0.3], [1.1, 1.14, 8.86], [9.18, 9.24, 5.38], [5.27, 8.41, 6.83]]}}, "density": {"method": "It's an input.", "g_per_cm3": 1.99}, "pressure": {"method": "The static pressure at that density, in r²SCAN+rVV10 by our DFT code.", "known_error": "It was within 1.5 GPa of VASP's in 19 films. It depends on the quench, and isn't a prediction of a deposited film's stress.", "gpa": 7.7}, "thermal_conductivity": {"method": "Calculated by the harmonic theory of Allen and Feldman, in r²SCAN+rVV10 without spin, by our plane-wave PAW DFT code. That relaxed the cell's atoms again at its volume, to 0.003 eV/Å, and found its force constants by perturbation theory, at 500 eV and the k-point (¼, ¼, ¼). They were interpolated to 4×4×4 wavevectors. The long-ranged forces of the Born charges are left out in this cell, where the filled and empty levels at that k-point, which may be a defect's, lie within 0.5 eV, and the levels there are smeared by 0.05 eV. A mode's diffusivity sums its couplings to the others by the heat flux, and we gave that sum's delta function a Gaussian's standard deviation of 2.6 meV, which is four spacings of the lower half of the modes. The modes have Bose–Einstein statistics, and the structure is frozen at every temperature. Anharmonicity, the long free paths of sound waves, any electrons' heat and a film's interfaces are left out.", "known_error": "It failed its check, and can read far too low. For 17 films of silicon nitride, silicon and carbon at room temperature, it gave a median 0.7 of the measured value, and 0.4 to 1.0 for eight in ten. It told them apart no better than one constant does. Hydrogenated silicon came out at a third of the measured value, and a bulk diamond-like carbon at under a tenth. Three carbon films read 0.8 to 1.5 at room temperature, and 0.4 to 0.9 at 100 K.", "cautions": ["Some of these results are doubtful; see the notes after them."], "at_300_k_w_per_m_k": 1.27, "along_x_y_and_z_at_300_k_w_per_m_k": [1.07, 1.36, 1.38], "by_temperature_w_per_m_k": {"100 K": 0.397, "150 K": 0.66, "200 K": 0.898, "250 K": 1.1, "300 K": 1.27, "400 K": 1.53, "500 K": 1.7, "600 K": 1.82}, "notes_on_the_results": {"cautions": ["In this cell, halving or doubling the Gaussian changes the value at 100 K by 11%."]}}, "run_times": ["r²SCAN+rVV10 relaxation, perturbation theory and Allen–Feldman sums in our DFT code (129 atoms): 492 s on 16 vCPUs (AMD EPYC)."]}